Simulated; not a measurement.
{"formula": "Ti2Cu2In", "space_group": "P4/mbm", "property": "orbital make-up of the electronic states", "method": {"name": "r²SCAN, with Löwdin's projections of the states", "program": "our DFT code", "known_error": "In our tests on 61 crystals, our DFT code and VASP agreed within 0.05 eV on a centre and 1 point on a share nine times in ten, but another choice of orbitals often changes a share by 10 to 60% of itself, and typically moves a centre by 0.1 eV, or by 0.3 for an early metal's d and 0.7 for a metal's p."}, "notes": ["Our DFT code projects the states on free atoms' orbitals, made orthogonal by Löwdin's method, and our own script averages over energy, so counts and shares are approximate.", "A shell's centre is the mean energy of the middle 80% of its filled states, over all its element's atoms, and its marks are the means around their 10% and 90% points. Its count includes its share of the bonds, so a formally empty shell has one too.", "Energies are from the Fermi level, and states are counted down to −12 eV, or −17 for Ti 3d, In 5s and In 5p. A shell may have gaps between its marks, so its centre is a mean and needn't be a level. Weight in a distant band can pull a mark far out, and the centre too.", "Densities of states are of both spins, and are converged to about 5%, except beside narrow peaks and in dips. Those at the Fermi level are averaged over about 0.1 eV, so beside a steep edge they take in its tail.", "The rest of the states lies in shells that aren't named, such as most elements' outer s, or in no orbital, as between the atoms. Most metals' empty p shells aren't projected on, so their neighbours' counts and shares take in part of that weight.", "These states are calculated without spin–orbit coupling, which would split In 5p.", "The remaining notes are on the crystal's structure and ground state.", "r²SCAN can give a metal moments that are too large, or that the real one lacks, and can choose the wrong order."], "values": {"filled_shells": {"Ti 3d": {"electrons_per_atom": 3.0, "centre_eV": -1.84, "lower_mark_eV": -4.7, "upper_mark_eV": -0.4}, "Cu 3d": {"electrons_per_atom": 9.6, "centre_eV": -3.81, "lower_mark_eV": -4.5, "upper_mark_eV": -2.9}, "In 5s": {"electrons_per_atom": 1.2, "centre_eV": -6.48, "lower_mark_eV": -8.6, "upper_mark_eV": -2.7}, "In 5p": {"electrons_per_atom": 2.7, "centre_eV": -3.19, "lower_mark_eV": -6.4, "upper_mark_eV": -1.0}}, "states_at_the_fermi_level_per_eV_per_atom": 0.25, "mean_states_per_eV_per_atom_in_ranges_from_the_fermi_level": {"−1.5 to 0 eV": 0.68, "−0.3 to 0 eV": 0.3, "0 to 0.3 eV": 0.49, "0 to 1.5 eV": 1.15}, "shares_at_the_fermi_level_percent": {"Ti 3d": 72, "Cu 3d": 7, "In 5p": 7, "In 5s": 1, "the rest": 13}, "states_at_the_fermi_level_per_eV_per_atom_of_its_element": {"Ti 3d": 0.44, "Cu 3d": 0.046, "In 5s": 0.015, "In 5p": 0.081}}, "structure": {"cell": {"a": 7.007, "c": 3.175}, "sites": [["Ti", "4g", 0.1665, 0.6665, 0], ["Cu", "4h", 0.3751, 0.8751, 0.5], ["In", "2b", 0, 0, 0.5]], "relaxed_in": "r²SCAN", "starting_structure": "a calculated one from the Alexandria database"}, "ground_state": {"method": "r²SCAN", "program": "our DFT code", "energy_above_hull_meV_per_atom": 34, "magnetic_order": "antiferromagnetic"}, "notes_on_the_results": {"notes": ["Within 1.5 eV of the Fermi level the density of states, per eV and atom and averaged over about 0.1 eV, is highest (1.67) at +1.15 eV. Within 1.5 eV of the Fermi level it is lowest (0.23) at −0.05 eV.", "The remaining notes are on the crystal's structure and ground state.", "The crystal lies 34 meV per atom above another structure of this formula, one built by analogy with a form of Zr₂Cu₂In, in space group P4_2/mnm."]}, "run_times": {"this_property": ["Our DFT code, r²SCAN single point with density of states (20 atoms, 176 k-points, 1,029-point k-mesh for the density of states, spin-polarised): 3.7 min on 16 vCPUs (AMD EPYC)."]}}